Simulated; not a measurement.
{"formula": "LaNpN2Te", "space_group": "Cmcm", "property": "relaxed structure and formation energy", "method": {"name": "r²SCAN", "program": "dft", "known_error": "On compounds of Pa to Cm in our tests, with or without rVV10, it missed over 50 measured formation enthalpies by 0.07 to 0.08 eV per atom and 147 volumes by 2.2% on average."}, "notes": ["A learned potential took the relaxation's first steps, and DFT finished it. No distortion of lower symmetry was looked for, except any that an order of spins or orbitals brings, so the crystal may be unstable against one.", "The values with spin–orbit coupling rest on a further run, with no atom moved and the spins started along c. All the others leave it out. With Pa to Cm we haven't tested the coupling's effect on the formation energy against measurement, and it can differ much between functionals and between programs.", "The hull is built from a list of measured and predicted phases of these elements, in the same method. Most of those were relaxed by a learned potential and then loosely by DFT, which in a few left the potential's cell as it was.", "In our tests the cohesive energies of Th to Cm missed by up to 1 eV per atom.", "Our list of phases has no other structure of this formula, so none was compared.", "A partly filled 5f shell has several states in r²SCAN, and a calculation can end in one that is up to 0.1 eV per atom above the lowest, with another gap and another ranking of the magnetic orders.", "The moments on neptunium are the spins alone, without the orbital moment, which opposes the spin and is usually as large or larger. The real moments on neptunium, and their order, may be quite different, or they may vanish.", "Neptunium has no stable isotope, so this crystal is radioactive.", "r²SCAN can choose the wrong magnetic order, or give one to a crystal that really has none."], "caution": "Some of these results are doubtful; see the notes after them.", "structure": {"cell": {"a": 5.715, "b": 12.97, "c": 5.751}, "sites": [["La", "4c", 0, 0.1023, 0.25], ["Np", "4c", 0, 0.4274, 0.25], ["N", "8e", 0.2752, 0, 0], ["Te", "4c", 0, 0.7615, 0.25]], "relaxed_in": "r²SCAN", "before_relaxation": {"source": "a calculated one from the Alexandria database", "space_group": "Cmcm", "cell": {"a": 5.722, "b": 12.934, "c": 5.657}, "sites": [["La", "4c", 0, 0.1012, 0.25], ["Np", "4c", 0, 0.4243, 0.25], ["N", "8e", 0.275, 0, 0], ["Te", "4c", 0, 0.7547, 0.25]]}}, "values": {"formation_energy_eV_per_atom": -1.684, "energy_above_hull_meV_per_atom": 0, "cohesive_energy_eV_per_atom": 5.71, "band_gap_eV": 0.4, "gap_is_direct": false, "least_direct_gap_eV": 0.46, "density_g_per_cm3": 8.28, "volume_Å3_per_atom": 21.31, "magnetic_order": "ferromagnetic", "kind_of_order_is_decided_in_this_method": false, "net_moment_μB_per_formula_unit": 2.0, "formation_energy_with_spin_orbit_eV_per_atom": -1.701, "band_gap_with_spin_orbit_eV": 0.32, "dimensions_of_bonding": 3, "is_polar": false, "nearest_neighbours_Å": {"Np–N": 2.15, "La–N": 2.51, "La–Te": 3.38}, "neighbours": {"La": "4 N at 2.51 Å and 4 Te (2 at 3.38 and 2 at 3.53 Å) [LaN₄Te₄ square antiprism]", "Np": "4 N at 2.15 Å, 2 Np at 3.44 Å, 4 Te (2 at 3.58 and 2 at 3.78 Å) and 2 La at 3.65 Å [distorted NpN₄Te₄ square antiprism; 1 more Te at 4.33 Å]", "N": "2 Np at 2.15 Å (106° apart) and 2 La at 2.51 Å", "Te": "4 La (2 at 3.38 and 2 at 3.53 Å) and 4 Np (2 at 3.58 and 2 at 3.78 Å)"}, "shortest_distances_of_other_pairs_Å": {"La–La": 3.91}, "lowest_mixture_of_other_formulas": [{"formula": "Np16N25", "space_group": "R3", "share_of_atoms": 0.512, "formation_energy_eV_per_atom": -1.52, "structure_is_by_analogy": true}, {"formula": "La4N2Te3", "space_group": "Pnma", "share_of_atoms": 0.3, "formation_energy_eV_per_atom": -1.913, "structure_is_from": "the Materials Project"}, {"formula": "La2Te3", "space_group": "Pnma", "share_of_atoms": 0.167, "formation_energy_eV_per_atom": -1.886, "structure_is_by_analogy": true}, {"formula": "N2", "space_group": "Pa-3", "share_of_atoms": 0.021, "formation_energy_eV_per_atom": -0.016, "structure_is_from": "the Materials Project"}], "energy_above_that_mixture_meV_per_atom": -17}, "notes_on_the_results": {"notes": ["Through its 4 N and 4 Te, La shares faces with 5 Np, edges with 6 La and 2 Np, and corners with 4 La and 4 Np. Through its 4 N and 4 Te, Np shares faces with 5 La, edges with 2 La and 6 Np, and corners with 4 La and 4 Np.", "The formation energy is relative to double hcp La, α-Np, N₂ molecules and trigonal Te.", "The magnetic order is undecided, since an order that lay near or below parallel spins in rougher runs has no final run on this structure.", "A distortion to a lower symmetry strains the crystal by up to 0.4% and shifts atoms by up to 0.01 Å, which is averaged out in the structure that is given.", "The band gap is indirect, from a point near k = (0.23, 0.01, 0) to a point near k = (0.32, 0.78, 0.48). Both edges of the gap belong to the majority spin. The least direct gap within one spin lies at a point near k = (0.2, 0.02, 0). r²SCAN puts the filled 5f levels of neptunium too high and the empty ones too low, so the real gap may be much wider than r²SCAN's. Here k is in the reciprocal axes of the conventional cell.", "Spin–orbit coupling changes the gap by at most a third, and on average narrows the direct gaps by under a third of the least one, so the bands are taken not to be inverted by it."]}, "run_times": {"relaxation_and_ground_state": ["The learned potential PET-OMat, first guess at the structure, which DFT may not use (10 atoms): 5 s on 4 vCPUs (AMD EPYC).", "r²SCAN single point, 5 runs (10 atoms): from 22 s (200 k-points, light settings) to 92 s (200 k-points, spin-polarised, light settings) on 4 vCPUs (Intel Xeon), summing to 4.6 min.", "r²SCAN single point, 26 runs (spin-polarised): from 21 s (20 atoms, 100 k-points, light settings) to 12 min (20 atoms, 120 k-points, light settings) on 16 vCPUs, summing to 69 min.", "r²SCAN relaxation, 2 runs (spin-polarised): 91 s (10 atoms, 200 k-points, 7 steps) and 21 min (20 atoms, 50 k-points, 9 steps) on 16 vCPUs (Intel Xeon).", "r²SCAN relaxation, with its SCF unconverged (20 atoms, 50 k-points, spin-polarised): 99 s on 16 vCPUs (Intel Xeon).", "r²SCAN single point with band energies, 3 runs (10 atoms, 192 k-points, spin-polarised): from 2.2 min (bands at 27 k-points) to 3.8 min (bands at 65 k-points) on 16 vCPUs (Intel Xeon), summing to 8.7 min.", "r²SCAN single point with band energies (10 atoms, 60 k-points, bands at 22 k-points, spin-polarised): 3.8 min on 4 vCPUs (Intel Xeon).", "r²SCAN+SOC single point with band energies, 2 runs (10 atoms, 60 k-points): 8.0 min (bands at 22 k-points) and 14 min (with a search for the band edges over many further k-points) on 16 vCPUs (Intel Xeon).", "Together these used 34 vCPU-hours."]}}